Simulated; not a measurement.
{"subject": "A step of wet etching: the Si–F bond of Si(SiH₃)₃–F, attacked in water by water, with 4 further water molecules", "context": "The cluster is a free molecule that stands for one site of silicon after a halogen's etch, with no lattice to hold it. The etchant is met in rinses and every aqueous bath. Clusters and etchants are crossed systematically, so this needn't be a workable etch, and one step's rate isn't a film's etch rate.", "cluster_smiles": "[SiH3][Si:1]([SiH3])([SiH3])[F:2]", "etchant_smiles": "[OH2:3]", "numbered_atoms": "1 is the centre, 2 leaves it, and 3 or an atom like it attacks. Protons on N, O, S and halogens are free to move, so the names are of the starting forms.", "total_charge": 0, "method": {"search": "A learned potential (OrbMol-v2), with a correction for the solvent that we fitted to DFT, searched at random for the complexes, intermediates and saddles, with protons passing directly or by way of the other molecules. It kept only paths on which the named etchant breaks the named bond, though a water may bind the centre too, and which leave the cluster's other bonds whole. So an attack by another of the molecules, on another bond or on a capping group may be faster. Most of that search ran on a quicker network that we taught to copy the potential, which then refined the lowest. All structures are closed shells, so no path by way of radicals, or of the solid's own electrons and holes, was searched.", "structures_and_vibrations": "B3LYP-D4 in PySCF, in a C-PCM continuum of water with SMD's radii (but at least 2 Å for metals), then converged the lowest candidates, followed each saddle downhill to both its ends by relaxations in short steps, and gave the vibrations, by differences of its forces. Its basis is def2-SVP on H to F, and def2-TZVP on heavier atoms without the main groups' f functions, with diffuse functions on N, chalcogens and halogens. Every structure, vibration and energy here is from DFT or beyond. ", "energies": "Final energies are single points by PySCF, in the def2-TZVPD basis with density fitting, in SMD's continuum of water at 25 °C, with SMD18's radii for Br and I and at least 2 Å for each metal. Elements past Kr have def2's scalar-relativistic core potentials, and there is no other relativity, no spin–orbit coupling and no counterpoise correction. The second continuum is C-PCM, with 1.2 times the van der Waals radii (1.32 Å for H, and at least 2.4 Å for metals) and no surface tensions. The values in a vacuum are on the same structures. There most ions with two or more negative charges don't bind their last electrons, which only the basis holds in. CCSD(T) is a composite estimate of its basis limit in a vacuum, with ωB97M-V's solvation energy added: Hartree–Fock in quadruple zeta, MP2's correlation extrapolated from triple and quadruple zeta (both by PySCF), and Psi4's DLPNO-CCSD(T) less its local MP2 in triple zeta, with its normal cut-offs, but for a tight one on pairs and looser ones on triples. The bases are jun-cc-pV(n+d)Z for H, B to F and Al to Cl, cc-pwCVnZ for the d block, and aug-cc-pwCVnZ less its highest diffuse shell for the heavier p block, with core potentials from Cu on. The d block's outer cores and the heavier p block's d shells are correlated, and other cores are frozen. On 14 small reactions of ours, the local approximation was 0.014 eV (0.6% of their mean size) from canonical CCSD(T) on average, and at most 0.04 eV (3%), and bound every complex a little too weakly.", "charges_and_bond_orders": "Charges, Wiberg's bond orders (both in intrinsic atomic orbitals) and frontier levels are ωB97M-V's in SMD. Atoms are numbered by their lines in that point's own structure, and angles are in degrees.", "free_energies": "A free energy adds to each method's energy the zero-point and thermal terms of a rigid rotor and harmonic oscillator, with Grimme's free-rotor entropy for soft modes, at 1 mol/L. Each state is the lowest arrangement that was found for it, with no symmetry number or entropy of conformers, so values are for one bond. Changes of conformer and of hydrogen bonds, the moves of protons away from an intermediate's centre or within the reactants' and products' complexes, and a metal's uptake of water are all taken to be fast.", "barriers_and_rates": "The barrier is the largest rise in free energy along the path, from the separate reactants, their complex, or any intermediate that is reached before that rise's top. B3LYP-D4, with estimated thermal terms, judges which minima off the path are so reached. But where such a minimum seemed deep enough to raise the barrier, and its way in lay within about 30 kJ/mol of that top, ωB97M-V at 25 °C settles it for all methods. Every method's barrier is along the path that is lowest by ωB97M-V, which needn't be its own lowest. Rates are Eyring's, with no tunnelling or recrossing. The continuum is that of pure water at 25 °C at every temperature, which is a rough stand-in for a hot or concentrated bath, and its own entropy is counted in the energy. Bringing molecules together costs a gas's entropy here, so a barrier from the separate reactants probably grows too fast with temperature, by roughly 15 kJ/mol in 100 K, and these rates give no reliable activation energy."}, "known_errors": "These calculations missed their check against measurements, in every method. On 31 measured rates of molecules in water, ωB97M-V's barriers are 13 kJ/mol (17%) off on average, which is over a hundredfold in rate. It orders 49 of 53 clearly different pairs of molecules' rates rightly, but its differences are about as far off as the measured ones are large. Against 19 etch rates of Si, Ge and their compounds, each taken as one site's barrier, it's 27 kJ/mol (30%) off, and orders only 16 of 21 clear pairs rightly, so it doesn't predict selectivities. Its 22 activation energies are 30 kJ/mol (51%) too low on average. No molecule tested an oxidation, fluoride's attack on Si, or any bond of Si or Ge but Si–O, and nothing tested HfO₂, ZrO₂, a low-k film or any III–V compound but AlN. In our own tests, three new searches in place of the one, with an earlier and less thorough way of following them up, moved 102 barriers by 4 kJ/mol (6%) on average, 13 of them by over 10, and by at most 26. Converging and vibrating the structures again in a triple-zeta basis on every atom moved 21 smaller cases' barriers by 1.2 kJ/mol (1.4%) on average, and by at most 4. The forces leave out the grid's response. Adding it, on a finer grid, moved 34 structures' free energies by 0.3 kJ/mol on average (0.4% of a typical barrier), and by at most 3.", "separate_reactants": {"about": "The zero of every level is the cluster alone at 1 mol/L, and the etchant together with its waters at 11.1 mol/L, which is pure water's 55.3 shared among such clusters, each in the continuum.", "cluster": {"centre": "Si2", "centre's_charge": 0.55, "centre's_neighbours": [{"atoms": "Si2–F1", "group": "F, which leaves", "length_ang": 1.655, "bond_order": 0.59, "charge": -0.59, "hydrogen_bonds_accepted": 0}, {"atoms": "Si2–Si3", "group": "SiH₃", "length_ang": 2.353, "bond_order": 0.97, "charge": 0.38, "angle_from_the_leaving_atom": 108}, {"atoms": "Si2–Si4", "group": "SiH₃", "length_ang": 2.353, "bond_order": 0.97, "charge": 0.38, "angle_from_the_leaving_atom": 108}, {"atoms": "Si2–Si5", "group": "SiH₃", "length_ang": 2.353, "bond_order": 0.97, "charge": 0.38, "angle_from_the_leaving_atom": 108}], "highest_filled_eV": -9.659, "lowest_empty_eV": 0.557}, "etchant_with_its_waters": {"molecules": "5 H₂O", "highest_filled_eV": -11.423, "imaginary_modes_counted_as_real_per_cm": ["6i"]}}, "mechanism": "associative: the centre takes a new group, and the bond breaks afterwards", "lowest_path_found": [{"point": "the reactants' complex", "molecules": "Si₄H₉F + 5 H₂O", "free_energy_at_25_C_kJ_per_mol": {"ωB97M-V": 21.6, "PBE0-D3(BJ)": 25.9, "r²SCAN-D4": 24.5, "LC-ωPBE-D3(BJ)": 23.1, "ωB97M-V in C-PCM": 28.8}, "energy_without_thermal_terms_by_ωB97M-V_kJ_per_mol": -36.6, "centre": "Si2", "centre's_charge": 0.54, "centre's_neighbours": [{"atoms": "Si2–F5", "group": "F, which leaves", "length_ang": 1.673, "bond_order": 0.55, "charge": -0.61, "hydrogen_bonds_accepted": 0}, {"atoms": "Si2–Si1", "group": "SiH₃", "length_ang": 2.353, "bond_order": 0.97, "charge": 0.39, "angle_from_the_leaving_atom": 104}, {"atoms": "Si2–Si3", "group": "SiH₃", "length_ang": 2.356, "bond_order": 0.97, "charge": 0.39, "angle_from_the_leaving_atom": 104}, {"atoms": "Si2–Si4", "group": "SiH₃", "length_ang": 2.355, "bond_order": 0.97, "charge": 0.39, "angle_from_the_leaving_atom": 104}]}, {"point": "held point 1", "what": "No lower saddle was found for this part, in which Si2–O10 forms. In its place this is the structure relaxed with Si2–O10 held apart, from which DFT falls to the bonded side when it's let go.", "force_left_on_that_bond_eV_per_ang": 0.13, "free_energy_at_25_C_kJ_per_mol": {"ωB97M-V": 35.5, "PBE0-D3(BJ)": 43.5, "r²SCAN-D4": 42.9, "LC-ωPBE-D3(BJ)": 35.6, "ωB97M-V in C-PCM": 53.4}, "energy_without_thermal_terms_by_ωB97M-V_kJ_per_mol": -8.0, "centre": "Si2", "centre's_charge": 0.52, "centre's_neighbours": [{"atoms": "Si2–F5", "group": "F, which leaves", "length_ang": 1.675, "bond_order": 0.56, "charge": -0.59, "hydrogen_bonds_accepted": 1}, {"atoms": "Si2–Si1", "group": "SiH₃", "length_ang": 2.356, "bond_order": 0.97, "charge": 0.38, "angle_from_the_leaving_atom": 103}, {"atoms": "Si2–Si3", "group": "SiH₃", "length_ang": 2.358, "bond_order": 0.97, "charge": 0.39, "angle_from_the_leaving_atom": 105}, {"atoms": "Si2–Si4", "group": "SiH₃", "length_ang": 2.355, "bond_order": 0.97, "charge": 0.4, "angle_from_the_leaving_atom": 104}, {"atoms": "Si2–O10", "group": "OH₂", "length_ang": 3.366, "bond_order": 0, "charge": -0.84, "hydrogen_bonds_accepted": 0, "angle_from_the_leaving_atom": 172}]}, {"point": "intermediate 1", "what": "an adduct", "molecules": "Si₄H₁₁OF + 4 H₂O", "free_energy_at_25_C_kJ_per_mol": {"ωB97M-V": 27.9, "PBE0-D3(BJ)": 38.2, "r²SCAN-D4": 35.9, "LC-ωPBE-D3(BJ)": 31.2, "ωB97M-V in C-PCM": 35.9}, "energy_without_thermal_terms_by_ωB97M-V_kJ_per_mol": -20.1, "centre": "Si2", "centre's_charge": 0.54, "centre's_neighbours": [{"atoms": "Si2–F5", "group": "F, which leaves", "length_ang": 1.717, "bond_order": 0.48, "charge": -0.64, "hydrogen_bonds_accepted": 0}, {"atoms": "Si2–Si1", "group": "SiH₃", "length_ang": 2.35, "bond_order": 0.97, "charge": 0.38, "angle_from_the_leaving_atom": 95}, {"atoms": "Si2–Si3", "group": "SiH₃", "length_ang": 2.35, "bond_order": 0.97, "charge": 0.39, "angle_from_the_leaving_atom": 98}, {"atoms": "Si2–Si4", "group": "SiH₃", "length_ang": 2.35, "bond_order": 0.97, "charge": 0.39, "angle_from_the_leaving_atom": 96}, {"atoms": "Si2–O7", "group": "OH₂", "length_ang": 2.381, "bond_order": 0.19, "charge": -0.78, "hydrogen_bonds_accepted": 0, "angle_from_the_leaving_atom": 178}], "imaginary_modes_counted_as_real_per_cm": ["55i"]}, {"point": "saddle 1", "what": "Between the two ends of its descents, H23 moves from O7 to O10.", "unstable_mode_per_cm": "593i", "that_mode_mostly_changes": ["O7–H23", "O10–H23"], "free_energy_at_25_C_kJ_per_mol": {"ωB97M-V": 70.0, "PBE0-D3(BJ)": 66.9, "r²SCAN-D4": 58.1, "LC-ωPBE-D3(BJ)": 72.7, "ωB97M-V in C-PCM": 79.8}, "energy_without_thermal_terms_by_ωB97M-V_kJ_per_mol": 15.3, "note": "By ωB97M-V, with the thermal terms, it lies under a neighbouring minimum, and so is no barrier from that side.", "centre": "Si2", "centre's_charge": 0.73, "centre's_neighbours": [{"atoms": "Si2–F5", "group": "F, which leaves", "length_ang": 1.819, "bond_order": 0.35, "charge": -0.65, "hydrogen_bonds_accepted": 1}, {"atoms": "Si2–Si1", "group": "SiH₃", "length_ang": 2.463, "bond_order": 0.8, "charge": 0.18, "angle_from_the_leaving_atom": 174}, {"atoms": "Si2–Si3", "group": "SiH₃", "length_ang": 2.353, "bond_order": 0.93, "charge": 0.31, "angle_from_the_leaving_atom": 92}, {"atoms": "Si2–Si4", "group": "SiH₃", "length_ang": 2.352, "bond_order": 0.94, "charge": 0.34, "angle_from_the_leaving_atom": 90}, {"atoms": "Si2–O7", "group": "OH", "length_ang": 1.758, "bond_order": 0.59, "charge": -0.78, "hydrogen_bonds_accepted": 1, "angle_from_the_leaving_atom": 86}], "other_changing_bonds": [{"atoms": "O7–H23", "length_ang": 1.231, "bond_order": 0.4}, {"atoms": "O10–H23", "length_ang": 1.187, "bond_order": 0.44}]}, {"point": "intermediate 2", "what": "an adduct", "molecules": "Si₄H₁₀OF⁻ + H₃O⁺ + 3 H₂O", "free_energy_at_25_C_kJ_per_mol": {"ωB97M-V": 73.9, "PBE0-D3(BJ)": 75.1, "r²SCAN-D4": 67.6, "LC-ωPBE-D3(BJ)": 72.3, "ωB97M-V in C-PCM": 89.4}, "energy_without_thermal_terms_by_ωB97M-V_kJ_per_mol": 12.5, "centre": "Si2", "centre's_charge": 0.56, "centre's_neighbours": [{"atoms": "Si2–F5", "group": "F, which leaves", "length_ang": 2.006, "bond_order": 0.27, "charge": -0.67, "hydrogen_bonds_accepted": 1}, {"atoms": "Si2–Si1", "group": "SiH₃", "length_ang": 2.347, "bond_order": 0.96, "charge": 0.38, "angle_from_the_leaving_atom": 82}, {"atoms": "Si2–Si3", "group": "SiH₃", "length_ang": 2.349, "bond_order": 0.96, "charge": 0.37, "angle_from_the_leaving_atom": 83}, {"atoms": "Si2–Si4", "group": "SiH₃", "length_ang": 2.352, "bond_order": 0.95, "charge": 0.35, "angle_from_the_leaving_atom": 83}, {"atoms": "Si2–O8", "group": "OH", "length_ang": 1.801, "bond_order": 0.53, "charge": -0.9, "hydrogen_bonds_accepted": 1, "angle_from_the_leaving_atom": 175}]}, {"point": "saddle 2", "what": "Between the two ends of its descents, Si2–F5 breaks, H22 moves from O7 to O9, H27 moves from O9 to F5 and H28 moves from O10 to O7.", "unstable_mode_per_cm": "551i", "that_mode_mostly_changes": ["O7–H28", "O10–H28"], "free_energy_at_25_C_kJ_per_mol": {"ωB97M-V": 72.3, "PBE0-D3(BJ)": 72.6, "r²SCAN-D4": 64.3, "LC-ωPBE-D3(BJ)": 69.8, "ωB97M-V in C-PCM": 86.9}, "energy_without_thermal_terms_by_ωB97M-V_kJ_per_mol": 15.5, "note": "By ωB97M-V, with the thermal terms, it lies under a neighbouring minimum, and so is no barrier from that side.", "centre": "Si2", "centre's_charge": 0.55, "centre's_neighbours": [{"atoms": "Si2–F5", "group": "F, which leaves", "length_ang": 2.06, "bond_order": 0.24, "charge": -0.68, "hydrogen_bonds_accepted": 1}, {"atoms": "Si2–Si1", "group": "SiH₃", "length_ang": 2.344, "bond_order": 0.96, "charge": 0.38, "angle_from_the_leaving_atom": 81}, {"atoms": "Si2–Si3", "group": "SiH₃", "length_ang": 2.347, "bond_order": 0.96, "charge": 0.38, "angle_from_the_leaving_atom": 82}, {"atoms": "Si2–Si4", "group": "SiH₃", "length_ang": 2.35, "bond_order": 0.95, "charge": 0.36, "angle_from_the_leaving_atom": 81}, {"atoms": "Si2–O8", "group": "OH", "length_ang": 1.785, "bond_order": 0.55, "charge": -0.9, "hydrogen_bonds_accepted": 1, "angle_from_the_leaving_atom": 175}], "other_changing_bonds": [{"atoms": "O7–H28", "length_ang": 1.22, "bond_order": 0.41}, {"atoms": "O9–H22", "length_ang": 1.58, "bond_order": 0.17}, {"atoms": "O10–H28", "length_ang": 1.196, "bond_order": 0.43}]}, {"point": "the products' complex", "molecules": "Si₄H₁₀O + HF + 4 H₂O", "free_energy_at_25_C_kJ_per_mol": {"ωB97M-V": 34.7, "PBE0-D3(BJ)": 25.1, "r²SCAN-D4": 23.8, "LC-ωPBE-D3(BJ)": 30.2, "ωB97M-V in C-PCM": 37.8}, "energy_without_thermal_terms_by_ωB97M-V_kJ_per_mol": -18.2, "centre": "Si2", "centre's_charge": 0.5, "centre's_neighbours": [{"atoms": "Si2–F5", "group": "FH, which leaves", "length_ang": 5.627, "bond_order": 0, "charge": -0.59, "hydrogen_bonds_accepted": 1}, {"atoms": "Si2–Si1", "group": "SiH₃", "length_ang": 2.348, "bond_order": 0.97, "charge": 0.39}, {"atoms": "Si2–Si3", "group": "SiH₃", "length_ang": 2.354, "bond_order": 0.96, "charge": 0.37}, {"atoms": "Si2–Si4", "group": "SiH₃", "length_ang": 2.355, "bond_order": 0.95, "charge": 0.34}, {"atoms": "Si2–O8", "group": "OH", "length_ang": 1.678, "bond_order": 0.74, "charge": -0.89, "hydrogen_bonds_accepted": 1}]}], "barrier": {"at_25_C_kJ_per_mol": {"ωB97M-V": 73.9, "PBE0-D3(BJ)": 75.1, "r²SCAN-D4": 67.6, "LC-ωPBE-D3(BJ)": 72.7, "ωB97M-V in C-PCM": 89.4}, "range_over_the_methods_kJ_per_mol": 21.8, "that_range_as_percent_of_ωB97M-V's_barrier": 29, "by_ωB97M-V_it_runs": "from the separate reactants to intermediate 2", "its_parts_by_ωB97M-V_kJ_per_mol": {"energy_in_a_vacuum": 62.2, "the_continuum": -49.7, "zero_point_energy": 6.2, "thermal_enthalpy": -3.5, "minus_T_times_entropy": 58.7}, "the_same_rise_by_the_structures'_B3LYP-D4_kJ_per_mol": 83.4}, "rates": [{"celsius": 25, "barrier_by_ωB97M-V_kJ_per_mol": 73.9, "log10_of_the_rate_per_second_in_pure_water": {"ωB97M-V": -0.2, "PBE0-D3(BJ)": -0.4, "r²SCAN-D4": 1.0, "LC-ωPBE-D3(BJ)": 0.1, "ωB97M-V in C-PCM": -2.9}}, {"celsius": 80, "barrier_by_ωB97M-V_kJ_per_mol": 84.9, "log10_of_the_rate_per_second_in_pure_water": {"ωB97M-V": 0.3, "PBE0-D3(BJ)": 0.1, "r²SCAN-D4": 1.2, "LC-ωPBE-D3(BJ)": 0.5, "ωB97M-V in C-PCM": -2.0}}, {"celsius": 160, "barrier_by_ωB97M-V_kJ_per_mol": 100.9, "log10_of_the_rate_per_second_in_pure_water": {"ωB97M-V": 0.8, "PBE0-D3(BJ)": 0.6, "r²SCAN-D4": 1.5, "LC-ωPBE-D3(BJ)": 1.0, "ωB97M-V in C-PCM": -1.1}}], "net_reaction": {"about": "That bond's reaction with the neutral reagent, between separate molecules in the continuum with no explicit water, each at 1 mol/L but for water, which is pure. Against eight measured equilibria, ωB97M-V's net reactions are 28 kJ/mol (109%) too favourable for the four in which HF replaces a borate's OH, and 6 (47%) off on average for the rest. Against the NBS tables (Wagman et al., J. Phys. Chem. Ref. Data 11, Suppl. 2, 1982), ωB97M-V in SMD hydrates a lone HF 14 kJ/mol (43%) too weakly, and a water 4 kJ/mol (16%) too strongly, which by itself makes the side with HF too high.", "smiles": "F[Si]([SiH3])([SiH3])[SiH3] + O >> F + O[Si]([SiH3])([SiH3])[SiH3]", "free_energy_at_25_C_kJ_per_mol": {"ωB97M-V": 31.5, "PBE0-D3(BJ)": 28.7, "r²SCAN-D4": 32.1, "LC-ωPBE-D3(BJ)": 29.7, "CCSD(T)": 30.8, "ωB97M-V in C-PCM": 28.6}, "energy_without_thermal_terms_by_ωB97M-V_kJ_per_mol": 39.8}, "other_saddles_or_held_points": {"about": "These are the structures' own B3LYP-D4 energies, with no thermal terms, above the reactants' complex. None is on the paths above.", "list": [{"between": ["the reactants' complex", "the products' complex"], "is_a_saddle": true, "energy_kJ_per_mol": 62.5, "changing_bonds_ang": ["Si–F 2.07", "O–H 1.22", "O–H 1.02", "O–H 1.63", "O–H 1.20", "O–H 1.59"]}, {"between": ["the products' complex", "intermediate 1"], "is_a_saddle": true, "energy_kJ_per_mol": 62.5, "changing_bonds_ang": ["Si–F 2.15", "O–H 1.10", "O–H 1.34"]}]}, "starts_in_the_search": 9977, "series": ["Si–F, with H or SiH₃ on the centre, in which what changes is the number of SiH₃ groups on the centre", "Si(SiH₃)₃–F with each etchant"], "structures_ang": {"the separate cluster": ["F -0.665 1.652 -1.387", "Si -0.177 0.442 -0.370", "Si -0.262 -1.583 -1.567", "Si 2.020 0.928 0.317", "Si -1.659 0.408 1.457", "H 0.639 -1.534 -2.748", "H 0.185 -2.668 -0.656", "H -1.647 -1.870 -2.024", "H 2.937 0.975 -0.852", "H 2.462 -0.149 1.241", "H 2.073 2.232 1.028", "H -1.228 -0.676 2.378", "H -1.630 1.705 2.182", "H -3.047 0.138 1.001"], "the reactants' complex": ["Si 3.169 -0.966 0.378", "Si 1.941 -0.084 -1.425", "Si -0.180 -1.063 -1.731", "Si 1.924 2.268 -1.537", "F 2.799 -0.551 -2.783", "O -1.758 2.105 0.169", "O -2.840 -1.892 1.655", "O 0.528 0.722 0.831", "O -3.711 0.200 0.139", "O -0.306 -1.263 2.430", "H 2.365 -1.961 1.135", "H 3.598 0.106 1.313", "H 4.389 -1.652 -0.133", "H -0.123 -1.971 -2.910", "H -0.591 -1.861 -0.550", "H -1.214 -0.031 -1.993", "H 2.833 2.725 -2.624", "H 0.557 2.773 -1.833", "H 2.381 2.873 -0.259", "H -1.598 2.460 -0.719", "H 0.258 -2.028 2.240", "H -3.167 -1.146 1.089", "H -2.846 -2.669 1.074", "H 1.039 1.310 1.408", "H -0.925 1.624 0.398", "H -4.501 0.605 0.528", "H -3.025 0.916 0.139", "H -1.216 -1.534 2.142", "H 0.219 -0.016 1.428"], "held point 1": ["Si 0.558 0.599 -1.482", "Si -0.534 -1.191 -0.408", "Si 0.904 -2.522 0.905", "Si -2.564 -0.699 0.678", "F -0.987 -2.171 -1.689", "O -2.242 3.015 -0.716", "O 3.293 0.838 1.221", "O -0.886 2.714 1.688", "O 1.248 -3.065 -3.345", "O 0.683 0.468 2.256", "H 1.856 0.110 -2.022", "H 0.811 1.738 -0.573", "H -0.280 1.056 -2.622", "H 0.984 -3.867 0.272", "H 2.274 -1.953 0.955", "H 0.386 -2.689 2.286", "H -3.392 0.227 -0.140", "H -3.314 -1.973 0.845", "H -2.327 -0.098 2.011", "H -1.673 3.332 -1.434", "H -2.660 2.215 -1.071", "H 3.465 0.041 0.695", "H 3.350 1.565 0.581", "H -1.571 2.819 2.365", "H -1.367 2.779 0.830", "H 1.848 -2.339 -3.116", "H 0.425 -2.850 -2.874", "H 1.572 0.649 1.886", "H 0.139 1.250 2.017"], "intermediate 1": ["Si -1.173 1.570 2.123", "Si -1.035 -0.402 0.850", "Si -2.769 -0.752 -0.698", "Si 1.046 -1.470 0.626", "F -1.632 -1.428 2.091", "O 2.670 1.677 2.507", "O -0.275 1.080 -0.851", "O 2.023 2.335 -0.097", "O 0.323 -0.298 -3.144", "O -0.388 -2.833 -2.327", "H -0.420 1.396 3.396", "H -2.601 1.794 2.488", "H -0.673 2.794 1.451", "H -3.279 -2.146 -0.580", "H -3.900 0.159 -0.362", "H -2.396 -0.504 -2.111", "H 1.817 -1.098 -0.584", "H 0.856 -2.946 0.638", "H 1.883 -1.140 1.816", "H 2.094 2.090 3.170", "H 2.522 0.724 2.621", "H 0.547 1.565 -0.584", "H 1.278 -0.296 -3.309", "H 1.934 3.300 -0.132", "H 2.235 2.132 0.846", "H 0.111 -1.229 -2.889", "H -0.038 0.609 -1.689", "H 0.329 -3.485 -2.376", "H -1.088 -3.197 -2.890"], "saddle 1": ["Si 2.631 0.209 1.472", "Si 0.767 -0.880 0.287", "Si 1.570 -0.196 -1.816", "Si 1.391 -2.985 1.131", "F -0.726 -1.618 -0.445", "O -2.553 -0.049 -1.584", "O -0.327 0.170 1.175", "O -1.440 2.440 -1.656", "O -2.994 -0.032 1.156", "O -0.380 2.536 0.696", "H 2.595 1.710 1.468", "H 3.979 -0.140 0.919", "H 2.717 -0.153 2.925", "H 2.948 -0.735 -2.001", "H 0.767 -0.610 -3.003", "H 1.687 1.290 -1.867", "H 0.869 -4.171 0.393", "H 2.877 -3.100 1.169", "H 0.917 -3.112 2.541", "H -3.023 -0.424 -2.344", "H -1.864 -0.707 -1.329", "H -1.306 -0.045 1.169", "H -0.296 1.383 0.965", "H -2.154 3.084 -1.783", "H -1.875 1.550 -1.695", "H -3.381 -0.861 1.474", "H -3.120 -0.048 0.181", "H -0.784 2.570 -0.243", "H 0.510 2.924 0.643"], "intermediate 2": ["Si -0.347 -2.139 -0.070", "Si 0.666 -0.402 1.141", "Si 2.237 -1.136 2.725", "Si 0.998 1.836 0.496", "F 2.161 -0.730 -0.156", "O -2.875 0.537 0.815", "O -0.915 0.409 -2.982", "O -0.766 -0.166 2.208", "O 1.699 -0.169 -2.684", "O -2.139 1.724 -1.233", "H -0.316 -1.954 -1.543", "H -1.768 -2.386 0.310", "H 0.393 -3.403 0.212", "H 1.741 -1.067 4.132", "H 2.630 -2.554 2.480", "H 3.490 -0.330 2.671", "H 0.894 2.075 -0.966", "H 0.052 2.778 1.163", "H 2.372 2.260 0.896", "H -3.364 -0.278 0.621", "H -2.930 2.085 -1.671", "H 0.055 0.221 -2.831", "H -1.325 -0.460 -3.112", "H -0.644 0.460 2.938", "H -2.088 0.260 1.386", "H 2.250 0.596 -2.907", "H 1.909 -0.372 -1.734", "H -1.617 1.137 -1.934", "H -2.454 1.168 -0.372"], "saddle 2": ["Si -0.392 -2.103 -0.010", "Si 0.623 -0.389 1.226", "Si 2.270 -1.155 2.711", "Si 0.976 1.836 0.557", "F 2.114 -0.706 -0.160", "O -2.867 0.521 0.818", "O -0.873 0.451 -3.056", "O -0.767 -0.158 2.323", "O 1.616 -0.167 -2.645", "O -2.081 1.669 -1.359", "H -0.586 -1.773 -1.445", "H -1.726 -2.503 0.526", "H 0.470 -3.318 0.038", "H 1.838 -1.124 4.140", "H 2.657 -2.564 2.412", "H 3.515 -0.339 2.620", "H 0.883 2.059 -0.909", "H 0.028 2.790 1.206", "H 2.347 2.258 0.964", "H -3.385 -0.288 0.685", "H -2.884 2.026 -1.773", "H 0.101 0.237 -2.842", "H -1.306 -0.403 -3.219", "H -0.637 0.486 3.035", "H -2.121 0.265 1.433", "H 2.197 0.567 -2.897", "H 1.834 -0.362 -1.690", "H -1.473 1.029 -2.165", "H -2.377 1.158 -0.525"], "the products' complex": ["Si -2.260 0.198 -2.923", "Si -0.877 -0.847 -1.339", "Si 0.271 -2.654 -2.319", "Si -2.185 -1.650 0.447", "F 1.334 3.698 1.132", "O 0.029 0.454 2.987", "O 1.928 -0.328 1.132", "O 0.202 0.318 -0.798", "O 3.415 1.925 1.267", "O -0.538 2.222 1.025", "H -3.257 -0.785 -3.422", "H -1.466 0.701 -4.076", "H -2.986 1.345 -2.314", "H 1.184 -3.291 -1.332", "H 1.081 -2.207 -3.484", "H -0.707 -3.674 -2.784", "H -3.140 -2.679 -0.047", "H -2.962 -0.549 1.078", "H -1.327 -2.270 1.493", "H 0.699 -0.003 2.429", "H -0.633 -0.219 3.203", "H 2.557 0.439 1.201", "H 2.472 -1.128 1.076", "H -0.448 1.613 1.808", "H 0.892 0.020 -0.141", "H 2.721 2.621 1.250", "H 0.499 3.058 1.083", "H -0.369 1.624 0.255", "H 3.872 2.047 2.113"]}, "run_times": ["search by a learned potential (OrbMol-v2) plus a model of solvation (29 atoms): 785 s on 32 vCPUs (Intel Xeon).", "convergence of saddles, with the descents to their ends, by B3LYP-D4 in C-PCM water, in PySCF, 6 runs (29 atoms): 506 to 6,126 s each on 8 vCPUs (AMD EPYC, Intel Xeon).", "relaxation of the lowest candidates by B3LYP-D4 in C-PCM water, in PySCF, 5 runs (29 atoms): 62 to 1,443 s each on 8 vCPUs (AMD EPYC, Intel Xeon).", "vibrations by B3LYP-D4 in C-PCM water, in PySCF, 7 runs (29 atoms): 411 to 662 s each on 32 vCPUs (AMD EPYC, Intel Xeon).", "def2-TZVPD single points in PySCF, in four functionals in SMD water, and in ωB97M-V also in C-PCM and a vacuum, 14 runs (2 to 29 atoms): 11 to 1,490 s each on 4 vCPUs (AMD EPYC, Intel Xeon).", "search by a learned potential (OrbMol-v2) plus a model of solvation, 3 runs (14 to 15 atoms): 19 to 538 s each on 16 vCPUs (AMD EPYC).", "relaxation of the lowest candidates by B3LYP-D4 in C-PCM water, in PySCF, 5 runs (2 to 15 atoms): 12 to 165 s each on 4 vCPUs (AMD EPYC).", "vibrations by B3LYP-D4 in C-PCM water, in PySCF, 2 runs (14 to 15 atoms): 125 to 146 s each on 16 vCPUs (AMD EPYC).", "vibrations by B3LYP-D4 in C-PCM water, in PySCF, 3 runs (2 to 15 atoms): 7 to 242 s each on 4 vCPUs (AMD EPYC).", "search by a learned potential (OrbMol-v2) plus a model of solvation, 2 runs (2 to 3 atoms): 10 to 11 s each on 4 vCPUs (AMD EPYC)."]}